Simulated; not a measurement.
{"formula": "HfAs2O7", "space_group": "P2_1/c", "property": "point defect", "of": {"defect": "Cl on O's site", "site": ["O", "4e", 0.4036, 0.2233, 0.9112]}, "method": {"name": "HSE06 supercell at one k-point, with the atoms held where r²SCAN left them after a search in PBEsol, and corrected for its size", "program": "VASP 6.6.1, with our DFT code for the band gap and the permittivities, and pydefect 0.10.1 for the correction"}, "notes": ["VASP then ran HSE06 on three of the defect's structures and on the perfect cell, with the atoms held. Those are the states that were stable in r²SCAN or might become so, and the hybrid hasn't tested any other charge. The valence-band top is the perfect cell's highest level, moved by r²SCAN's step from its k-point to the true top, and the gap of 6.2 eV is HSE06's by our DFT code. These values leave out spin–orbit coupling, which hardly changes the ground state's gap.", "Only the nearest neighbours are listed, so longer bonds may be left out.", "The remaining notes are on the crystal's structure and ground state.", "The gap in r²SCAN is typically 20 to 30% too narrow, by our tests."], "caution": "Some of these results are doubtful; see the notes after them.", "structure": {"cell": {"a": 5.423, "b": 13.27, "c": 10.186, "beta": 121.48}, "sites": [["Hf", "4e", 0.1314, 0.1531, 0.345], ["As", "4e", 0.2828, 0.6865, 0.5653], ["As", "4e", 0.3901, 0.0204, 0.69], ["O", "4e", 0.0191, 0.6768, 0.3828], ["O", "4e", 0.1395, 0.5282, 0.2186], ["O", "4e", 0.1822, 0.7457, 0.1666], ["O", "4e", 0.2676, 0.1197, 0.5729], ["O", "4e", 0.3294, 0.5623, 0.6314], ["O", "4e", 0.4036, 0.2233, 0.9112], ["O", "4e", 0.4621, 0.0665, 0.3649]], "relaxed_in": "r²SCAN", "starting_structure": "a guess, made by putting other elements into another crystal's structure, and relaxing or resizing it with learned potentials"}, "values": {"host_band_gap_eV": 6.24, "stable_charges": [1, -1], "transition_levels": [{"charges": "+1/-1", "above_valence_band_eV": 3.37, "below_conduction_band_eV": 2.87}]}, "ground_state": {"method": "r²SCAN", "program": "our DFT code", "energy_above_hull_meV_per_atom": 0, "magnetic_order": "none"}, "notes_on_the_results": {"notes": ["Charges from +1 to −1 were calculated, in a supercell of 80 atoms whose images lie 10.2 Å apart. There, at one mean-value k-point, away from Γ, VASP relaxed 14 defect structures with PBEsol, and then, with r²SCAN, the best at each charge that the defect held. A relaxation stops, often at its first step in the second functional, once it is predicted to gain under 4 meV more in the first or 8 meV in the second, and that gain is counted. One that runs out of steps may have up to 50 meV left. The size correction (after Kumagai and Oba) uses a static permittivity of 8.0 to 8.5 by axis. Of three sites it is on the one that is lowest at a charge of +1, by 0.19 and 0.42 eV in PBEsol. Its other charges were started only there, and on another site its levels may differ. Of the seven sites that O has, only three were calculated.", "As the Fermi level rises through the gap, the defect's charge goes from +1 to −1. (+1/−1) lies 3.37 eV above the valence-band top and 2.87 eV below the conduction-band bottom. It takes more than one electron at once (negative U), and there the charge 0 lies 0.60 eV higher.", "Counting from the valence-band top, the study from r²SCAN's energies, in the same gap, has (+1/−1) at 3.27 eV.", "At a charge of +1, it has 1 As at 2.16 Å and 1 Hf at 2.72 Å, where O had 1 As at 1.66 Å and 1 Hf at 2.07 Å, and lies 0.6 Å off the site. At a charge of −1, it has 1 Hf at 2.37 Å, where O had 1 As at 1.66 Å and 1 Hf at 2.07 Å (of which 1 As is now 3.59 Å away), and lies 0.6 Å off the site, and one As atom has moved 1.7 Å away from the defect's site.", "HSE06 often makes so wide a gap too narrow, by a few tenths of an eV or, in the widest, by over 2 eV, so levels may lie further from one edge or both than is given, and one just inside the true gap may be missed."], "on_the_method": {"known_error": "Twenty donors' levels were 0.13 eV from measured ones on average, but the eight deeper than 0.1 eV were 0.3 off and the worst 1.2."}}, "run_times": {"this_property": ["Our DFT code, r²SCAN single point (40 atoms, 24 k-points): 13 s on 16 vCPUs (AMD EPYC).", "Our DFT code, HSE06 single point (40 atoms, 12 k-points): 2.5 min on 32 vCPUs (AMD EPYC).", "Our DFT code, r²SCAN single point with band energies (40 atoms, 40 k-points, bands at 4 k-points): 18 s on 16 vCPUs (AMD EPYC).", "Our DFT code, r²SCAN DFPT Γ-point phonons, permittivity and Born charges with their ground state (40 atoms, 24 k-points, further k-points of its own for the field's response): 3.9 min on 16 vCPUs (AMD EPYC).", "pydefect, finite-size charge corrections, 15 runs: 2 to 3 s each on 4 vCPUs (AMD EPYC), summing to 37 s.", "Its runs, timed or not, include those on the perfect crystal, and the semilocal search for the defect's structures."]}}